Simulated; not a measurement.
{"formula": "Ca3Si8P14", "space_group": "P2_1/c", "property": "point defect", "of": {"defect": "O on P's site", "site": ["P", "4e", 0.4088, 0.1031, 0.2876]}, "method": {"name": "HSE06 supercell at one k-point, with the atoms held where r²SCAN left them after a search in PBEsol, and corrected for its size", "program": "VASP 6.6.1, with our DFT code for the band gap and the permittivities, and pydefect 0.10.1 for the correction", "known_error": "Twenty donors' levels were 0.13 eV from measured ones on average, but the eight deeper than 0.1 eV were 0.3 off and the worst 1.2."}, "notes": ["Charges from +1 to −1 were calculated, in a supercell of 100 atoms whose images lie 12.5 Å apart. There, at one mean-value k-point, away from Γ, VASP relaxed eleven defect structures with PBEsol, and then, with r²SCAN, the best at each charge that the defect held. A relaxation stops, often at its first step in the second functional, once it is predicted to gain under 4 meV more in the first or 8 meV in the second, and that gain is counted. One that runs out of steps may have up to 50 meV left. The size correction (after Kumagai and Oba) uses a static permittivity of 13.0 to 14.6 by axis. Of three sites it is on the one that is lowest at a charge of +1, by 0.87 and 0.91 eV in PBEsol. Its other charges were started only there, and on another site its levels may differ. Of the seven sites that P has, only three were calculated.", "Only the nearest neighbours are listed, so longer bonds may be left out.", "The remaining notes are on the crystal's structure and ground state.", "The gap in r²SCAN is typically 20 to 30% too narrow, by our tests."], "values": {"host_band_gap_eV": 1.53, "stable_charges": [1, -1], "transition_levels": [{"charges": "+1/-1", "above_valence_band_eV": 0.52, "below_conduction_band_eV": 1.0}]}, "structure": {"cell": {"a": 12.176, "b": 13.566, "c": 6.248, "beta": 90.85}, "sites": [["Ca", "2a", 0, 0, 0], ["Ca", "4e", 0.3322, 0.1542, 0.8254], ["Si", "4e", 0.0834, 0.1872, 0.4632], ["Si", "4e", 0.111, 0.6859, 0.0417], ["Si", "4e", 0.3476, 0.5467, 0.8833], ["Si", "4e", 0.3499, 0.6879, 0.3829], ["P", "4e", 0.141, 0.0537, 0.6422], ["P", "4e", 0.1458, 0.1786, 0.129], ["P", "4e", 0.1628, 0.5471, 0.8732], ["P", "4e", 0.167, 0.6736, 0.3871], ["P", "4e", 0.4088, 0.1031, 0.2876], ["P", "4e", 0.4174, 0.5535, 0.2241], ["P", "4e", 0.4244, 0.6795, 0.7165]], "relaxed_in": "r²SCAN", "starting_structure": "a calculated one from the Materials Project"}, "ground_state": {"method": "r²SCAN", "program": "our DFT code", "energy_above_hull_meV_per_atom": 0, "magnetic_order": "none"}, "notes_on_the_results": {"notes": ["VASP then ran HSE06 on three of the defect's structures and on the perfect cell, with the atoms held. Those are the states that were stable in r²SCAN or might become so, and the hybrid hasn't tested any other charge. The valence-band top is the perfect cell's highest level, moved by r²SCAN's step from its k-point to the true top, and the gap of 1.5 eV is HSE06's by our DFT code.", "As the Fermi level rises through the gap, the defect's charge goes from +1 to −1. (+1/−1) lies 0.52 eV above the valence-band top and 1.00 eV below the conduction-band bottom. It takes more than one electron at once (negative U), and there the charge 0 lies 0.28 eV higher.", "Counting from the valence-band top, the study from r²SCAN's energies, in the same gap, has (+1/−1) at 0.46 eV.", "At a charge of +1, it has 1 P at 1.69 Å and 1 Si at 1.70 Å, where P had 1 P at 2.22 Å and 1 Si at 2.25 Å, and lies 0.9 Å off the site. At a charge of −1, it has 1 Si at 1.59 Å, where P had 1 P at 2.22 Å and 1 Si at 2.25 Å (of which 1 P is now 2.91 Å away), and lies 1.2 Å off the site."]}, "run_times": {"this_property": ["Our DFT code, r²SCAN single point (50 atoms, 12 k-points): 9 s on 16 vCPUs (AMD EPYC).", "Our DFT code, HSE06 single point with band energies (50 atoms, 6 k-points, bands at 4 k-points): 3.7 min on 32 vCPUs (AMD EPYC).", "Our DFT code, r²SCAN single point with band energies (50 atoms, 45 k-points, bands at 4 k-points): 20 s on 16 vCPUs (AMD EPYC).", "Our DFT code, r²SCAN DFPT Γ-point phonons, permittivity and Born charges with their ground state (50 atoms, 20 k-points, further k-points of its own for the field's response): 7.1 min on 16 vCPUs (AMD EPYC).", "pydefect, finite-size charge corrections, 12 runs: 2 to 4 s each on 4 vCPUs, summing to 31 s.", "Its runs, timed or not, include those on the perfect crystal, and the semilocal search for the defect's structures."]}}